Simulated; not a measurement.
{"series": "AlH(CH3)2Cl* + Cu* → AlH(CH3)Cl* + Cu(CH3)*, on the clean faces of conductors", "what_changes": "the face", "about": "These values are gathered from the members' own records, and the series may have further members that aren't given here. A pair of members is compared in the methods that have both. The methods disagree on it if two put it in opposite orders, each by more than any stated margin, and it's otherwise too close to tell if one is within that margin. Signs are counted likewise. A percentage is null where the mean size is within the margin. Agreement between methods doesn't show that they're right.", "quantities": [{"quantity": "the reaction's energy, in eV", "methods_and_checks": ["Plane-wave PAW DFT. rev-vdW-DF2 made the structures and vibrations, from starts that learned potentials proposed, and r²SCAN+rVV10, optB88-vdW and RPBE are single points on those structures. optB88-vdW is close kin to rev-vdW-DF2, so their agreement shows little, and RPBE has no dispersion, so it binds large fragments too weakly. A star marks what is adsorbed. Each fragment is alone in its cell on a clean face, where a film that grows is crowded and rough. Energies are electronic, with no zero-point energy unless they say so. Against 9 binding energies of H, O and small molecules on Ru, Rh and Ir, derived from measurements, the mean absolute error was 0.33 eV (29% of the mean size) in rev-vdW-DF2, 0.49 (43%) in r²SCAN+rVV10, 0.33 (29%) in optB88-vdW and 0.29 (25%) in RPBE. In rev-vdW-DF2, all of them were too strong. RPBE's error is mostly that of NH₃ and two alkanes, which it binds too weakly or not at all. In rev-vdW-DF2, 7 differences between them of over 0.2 eV (0.61 on average) were 25% off, and 100% had the right sign. So rev-vdW-DF2 missed our pass mark (0.2 eV and 25%, with differences under 50% off and 85% right in sign). Trends between faces are barely tested. No measured case had a halogen, a precursor or a large ligand, or was on Mo or a compound. In all 26 whole reactions that were checked against tabulated enthalpies (of metal halides, carbonyls and RuO₄), all four methods put the way from the gaseous precursor to the film too far uphill, by a mean 1.6 to 1.9 eV a molecule (47% to 57% of the mean size). Their spread doesn't show this error, and how it's shared among the steps is unknown."], "members": [{"member": "η₂-CuAl(001)", "rev-vdW-DF2": -0.48, "r²SCAN+rVV10": -0.74, "optB88-vdW": -0.34, "RPBE": -0.32}, {"member": "θ-CuAl₂(001)", "note": "Cu* moves distant atoms of the slab by up to 0.63 Å, so its energy may include a change of the face itself.", "rev-vdW-DF2": 0.02, "r²SCAN+rVV10": 0.07, "optB88-vdW": 0.11, "RPBE": -0.21}, {"member": "θ-CuAl₂(101)", "note": "AlH(CH3)2Cl* is 0.10 eV higher in rev-vdW-DF2 in the lowest pose found with no bond past the usual limit.", "rev-vdW-DF2": 0.2, "r²SCAN+rVV10": 0.29, "optB88-vdW": 0.24, "RPBE": 0.33}], "agreement": {"margin": 0.05, "all methods but RPBE": {"on_each_member's_sign": {"agree": 2, "disagree": 0, "too_close_to_tell": 1}, "on_each_pair's_order": {"agree": 3, "disagree": 0}}, "all methods": {"on_each_member's_sign": {"agree": 2, "disagree": 1}, "on_each_pair's_order": {"agree": 3, "disagree": 0}}, "r²SCAN+rVV10 against rev-vdW-DF2": {"on_each_member's_sign": {"agree": 2, "disagree": 0, "too_close_to_tell": 1}, "on_each_pair's_order": {"agree": 3, "disagree": 0}, "mean_difference": -0.04, "mean_absolute_difference_as_percent_of_the_mean_size": 57.1, "mean_absolute_difference_in_changes_between_members_as_percent_of_their_mean_size": 51.5}, "optB88-vdW against rev-vdW-DF2": {"on_each_member's_sign": {"agree": 2, "disagree": 0, "too_close_to_tell": 1}, "on_each_pair's_order": {"agree": 3, "disagree": 0}, "mean_difference": 0.09, "mean_absolute_difference_as_percent_of_the_mean_size": 38.6, "mean_absolute_difference_in_changes_between_members_as_percent_of_their_mean_size": 14.7}, "RPBE against rev-vdW-DF2": {"on_each_member's_sign": {"agree": 2, "disagree": 0, "too_close_to_tell": 1}, "on_each_pair's_order": {"agree": 3, "disagree": 0}, "mean_difference": 0.02, "mean_absolute_difference_as_percent_of_the_mean_size": 74.3, "mean_absolute_difference_in_changes_between_members_as_percent_of_their_mean_size": 57.4}}}, {"quantity": "the barrier, as the rise from the reactants to the highest of them, the top and the products, in eV", "methods_and_checks": ["Plane-wave PAW DFT. rev-vdW-DF2 made the structures and vibrations, from starts that learned potentials proposed, and r²SCAN+rVV10, optB88-vdW and RPBE are single points on those structures. optB88-vdW is close kin to rev-vdW-DF2, so their agreement shows little, and RPBE has no dispersion, so it binds large fragments too weakly. A star marks what is adsorbed. Each fragment is alone in its cell on a clean face, where a film that grows is crowded and rough. Energies are electronic, with no zero-point energy unless they say so. Against 15 barriers of small molecules on Ru, Rh, Ir and NiAl, derived from measurements (three are those of functionals that match molecular beams, one of them RPBE), the mean absolute error was 0.41 eV (46% of the mean size) in rev-vdW-DF2, 0.50 (55%) in r²SCAN+rVV10, 0.35 (39%) in optB88-vdW and 0.16 (18%) in RPBE. On average rev-vdW-DF2 put the 7 from the gas 0.56 eV (77%) too low, the 5 splittings on the surface 0.29 eV (31%) too low and the 3 recombinations 0.28 eV (22%) too high. In rev-vdW-DF2, 29 differences between them of over 0.2 eV (0.87 on average) were 58% off, and 86% had the right sign. So rev-vdW-DF2 missed our pass mark (0.2 eV and 25%, with differences under 50% off and 85% right in sign). RPBE met it. Trends between faces are barely tested. No measured case had a halogen, a precursor or a large ligand, or was on Mo or a silicide. In all 26 whole reactions that were checked against tabulated enthalpies (of metal halides, carbonyls and RuO₄), all four methods put the way from the gaseous precursor to the film too far uphill, by a mean 1.6 to 1.9 eV a molecule (47% to 57% of the mean size). Their spread doesn't show this error, and how it's shared among the steps is unknown."], "members": [{"member": "η₂-CuAl(001)", "r²SCAN+rVV10": 0.61, "optB88-vdW": 0.89, "RPBE": 0.85}, {"member": "θ-CuAl₂(001)", "note": "Further bonds part past its top. Cu* moves distant atoms of the slab by up to 0.63 Å, so its energy may include a change of the face itself.", "rev-vdW-DF2": 0.82, "r²SCAN+rVV10": 0.86, "optB88-vdW": 0.94, "RPBE": 0.91}, {"member": "θ-CuAl₂(101)", "note": "AlH(CH3)2Cl* is 0.10 eV higher in rev-vdW-DF2 in the lowest pose found with no bond past the usual limit. ", "rev-vdW-DF2": 0.86, "r²SCAN+rVV10": 1.12, "optB88-vdW": 0.86, "RPBE": 0.9}]}]}